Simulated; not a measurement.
{"formula": "Yb(SeO3)Cl", "space_group": "Pnma", "property": "a calculation that gave no result", "of": {"calculation": "harmonic phonons", "settings": {"functional": "r2SCAN", "listed": true}}, "method": {"name": "harmonic phonons, for the crystal as relaxed in r²SCAN", "program": "dft"}, "notes": ["The remaining notes are on the crystal's structure and ground state.", "r²SCAN binds trivalent Yb too weakly, by about 0.6 eV for each Yb atom beyond its usual error, and divalent YbCl₂ by 0.4, in our tests against measurement. It also puts Yb's filled 4f levels too high, which narrows the gap of a compound of divalent Yb or closes it.", "Beside the open 4f shell of trivalent Ce, Eu or Yb, the gap in r²SCAN usually opens at the 4f levels, and was 4 to 8 times too narrow in our tests on five oxides.", "r²SCAN can choose the wrong magnetic order, or give one to a crystal that really has none."], "caution": "The crystal's structure or ground state is in some doubt; see the notes after the results.", "structure": {"cell": {"a": 7.223, "b": 6.862, "c": 8.682}, "sites": [["Yb", "4c", 0.1023, 0.25, 0.0402], ["Se", "4c", 0.2118, 0.25, 0.6355], ["Cl", "4c", 0.4359, 0.25, 0.1849], ["O", "4c", 0.2537, 0.25, 0.8251], ["O", "8d", 0.1386, 0.5723, 0.0707]], "relaxed_in": "r²SCAN", "starting_structure": "a calculated one from the Materials Project"}, "ground_state": {"method": "r²SCAN", "program": "dft", "energy_above_hull_meV_per_atom": 0, "magnetic_order": "antiferromagnetic", "kind_of_order_is_decided_in_this_method": false}, "notes_on_the_results": {"notes": ["No spectrum is given, since one of its calculations didn't finish.", "The remaining notes are on the crystal's structure and ground state.", "The crystal's relaxation moved far from the starting structure.", "The magnetic order is undecided, since the states that were compared may fill their orbitals differently.", "In its magnetic order, a distortion strains the crystal by up to 0.7% and shifts atoms by up to 0.04 Å, which is averaged out in the structure that is given."]}, "run_times": {"this_calculation": ["r²SCAN single point, 30 runs (spin-polarised): from 25 min to 2.0 h (both of those: 48 atoms, 64 k-points) on 32 vCPUs, summing to 27 h.", "r²SCAN single point, 2 runs (48 atoms, 64 k-points, spin-polarised): 62 min to 1.8 h each on 16 vCPUs.", "r²SCAN single point, with its SCF unconverged, 40 runs (48 atoms, 64 k-points, spin-polarised): 28 to 95 min each on 16 vCPUs, summing to 35 h.", "r²SCAN single point, with its SCF unconverged, 3 runs (96 atoms, 32 k-points, spin-polarised): 84 min to 2.1 h each on 32 vCPUs, summing to 5.3 h.", "r²SCAN single point, out of memory (96 atoms, 32 k-points, spin-polarised): 2 s on 32 vCPUs (Intel Xeon).", "Together these used 1625 vCPU-hours."]}}